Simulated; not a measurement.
{"formula": "SrPt3Sb2", "space_group": "C2/m", "property": "plasma frequency and Fermi velocity", "method": {"name": "r²SCAN", "program": "The DFT code and BoltzTraP2 26.3.1", "known_error": "In our tests on 28 metals, its plasma frequencies missed the measured ones by 13% in the median and were mostly too high, most of all in the magnets Fe and FeSn, at 1.7 and 2.6 times the measured."}, "notes": ["BoltzTraP2 interpolated the bands from 3326 irreducible k-points. The sums over the Fermi surface are at 300 K, without spin–orbit coupling. The plasma frequency is Drude's, unscreened. All electrons are taken to have one mean free path λ, which isn't calculated. Correlations that make electrons heavier are left out."], "structure": {"cell": {"a": 17.193, "b": 4.332, "c": 10.857, "beta": 105.78}, "sites": [["Sr", "2a", 0, 0, 0], ["Sr", "4i", 0.1529, 0, 0.7], ["Pt", "2d", 0, 0.5, 0.5], ["Pt", "4i", 0.0483, 0, 0.3706], ["Pt", "4i", 0.2114, 0, 0.3522], ["Pt", "4i", 0.3491, 0, 0.0563], ["Pt", "4i", 0.366, 0, 0.8093], ["Sb", "4i", 0.2046, 0, 0.1001], ["Sb", "4i", 0.3439, 0, 0.5457], ["Sb", "4i", 0.4859, 0, 0.236]], "relaxed_in": "r²SCAN", "starting_structure": "a calculated one from the Alexandria database"}, "values": {"plasma_frequency_eV": 3.41, "rms_fermi_velocity_1e5_m_per_s": 4.62, "resistivity_times_mean_free_path_1e-16_ohm_m2": 21.0, "lowest_plasma_frequency_eV": 2.54, "highest_plasma_frequency_eV": 4.6, "resistivity_times_mean_free_path_along_best_axis_1e-16_ohm_m2": 11.8, "resistivity_times_mean_free_path_along_worst_axis_1e-16_ohm_m2": 37.2}, "ground_state": {"method": "r²SCAN", "program": "dft", "energy_above_hull_meV_per_atom": 27, "magnetic_order": "none"}, "notes_on_the_results": {"notes": ["The plasma frequency is 4.60 eV along b, 2.72 at 5° from the normal to the ab plane and 2.54 at 5° from a, with a root mean square of 3.41. On their own k-mesh, these sums have 0.45 states per eV and atom at the Fermi level.", "The resistivity times λ is 11.8 × 10⁻¹⁶ Ω m² along b, 31.8 normal to the ab plane and 37.2 along a, with a harmonic mean of 21.0."]}, "run_times": {"this_property": ["r²SCAN single point with band energies, 14 runs (18 atoms, 120 k-points): from 38 s (bands at 64 k-points) to 3.0 min (bands at 320 k-points) on 16 vCPUs, summing to 24 min.", "BoltzTraP2, band interpolation and Boltzmann transport, 4 runs (18 atoms): from 4 s (9 bands, 64 irreducible k-points) to 11 s (10 bands, 1,171 irreducible k-points) on 4 vCPUs (AMD EPYC), summing to 25 s.", "BoltzTraP2, band interpolation and Boltzmann transport (18 atoms, 10 bands, 3,326 irreducible k-points): 47 s on 32 vCPUs (AMD EPYC).", "Together these used 6.8 vCPU-hours."]}}